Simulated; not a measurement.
{"formula": "C14H13CuN3OS", "space_group": "P-1", "property": "relaxed structure and formation energy", "method": {"name": "r²SCAN+rVV10", "program": "dft", "known_error": "On molecular and organic crystals with hydrogen in our tests, none with a Hubbard U, it put 14 formation energies 0.1 eV per atom below their measured enthalpies, and made volumes 5% too small, on average. Its competing phases and elements may have used any of our builds. Put on one zero, their energies agreed within 0.13 meV per atom in nine of ten, but about one magnetic run in fifty ended in another state."}, "notes": ["DFT took every step of the relaxation. No distortion of lower symmetry was looked for, except any that an order of spins or orbitals brings, so the crystal may be unstable against one.", "The hull is built from a list of measured and predicted phases of these elements, in the same method. Most of those were relaxed by a learned potential and then loosely by DFT, which in a few left the potential's cell as it was.", "In our tests the cohesive energies of 22 transition metals missed by 0.4 eV per atom on average, and a compound carries its elements' errors in proportion.", "The formation energy leaves out zero-point energy, which matters with so much hydrogen, and in our tests those of compounds rich in N–H bonds lay 0.06 to 0.19 eV per atom below their measured enthalpies.", "The cohesive energy is relative to free atoms, and not to free molecules.", "An organic compound can lie far above the hull and still keep, since its bonds change only over high barriers.", "The groups are judged by their atoms' distances, and leave out bonds to metals.", "A label such as N1 counts that element's sites, in the structure's order.", "The formation energy is relative to N₂ molecules, H₂ molecules, fcc Cu, graphite, O₂ molecules and orthorhombic S₈.", "Our list of phases has no other structure of this formula, so none was compared.", "r²SCAN binds monovalent Cu in oxides too weakly against divalent Cu and the metal, by about 0.1 eV for each Cu atom in our test against measurement. So it makes Cu₂O unstable against CuO and Cu, though the real one is stable.", "Without a U, the gap in r²SCAN+rVV10 of a compound with moments on an open d shell can be several times too narrow.", "r²SCAN+rVV10 can choose the wrong magnetic order, or give one to a crystal that really has none."], "caution": "Some of these results are doubtful; see the notes after them.", "values": {"formation_energy_eV_per_atom": -0.072, "energy_above_hull_meV_per_atom": 199, "cohesive_energy_eV_per_atom": 5.0, "band_gap_eV": 1.52, "gap_is_direct": false, "least_direct_gap_eV": 1.55, "density_g_per_cm3": 1.72, "volume_Å3_per_atom": 9.81, "magnetic_order": "ferromagnetic", "kind_of_order_is_decided_in_this_method": false, "net_moment_μB_per_formula_unit": 1.0, "covalent_groups_of_non_metals_per_formula_unit": {"CNS": 1, "C13H13N2O": 1}, "dimensions_of_bonding": 0, "is_polar": false, "nearest_neighbours_Å": {"N–H": 1.02, "H–C": 1.08, "N–C": 1.18, "C–O": 1.3, "C–C": 1.36, "C–S": 1.61, "N–Cu": 1.91}, "neighbours": {"N1": "1 C at 1.18 Å and 2 Cu at 1.93 and 2.58 Å", "N2": "2 C at 1.29 and 1.45 Å (120° apart) and 1 Cu at 1.91 Å", "N3": "2 H at 1.02 Å (108° apart), 1 C at 1.47 Å and 1 Cu at 2.03 Å (C–N–Cu 107°)", "H1, H2, H5, H6, H7, H8, H9, H10, H11, H12 and H13": "1 C at 1.08 to 1.10 Å", "H3": "1 N at 1.02 Å, facing 1 S at 2.66 Å (N–H···S 160°)", "H4": "1 N at 1.02 Å, facing 1 O at 2.04 Å (N–H···O 156°)", "Cu": "4 N (3 at 1.91 to 2.03 and 1 at 2.58 Å) and 1 O at 1.92 Å [distorted CuN₄O square pyramid]", "C1, C6, C7, C8, C11 and C12": "1 H at 1.08 to 1.09 Å and 2 C at 1.36 to 1.43 Å (C–C–C 119 to 122°)", "C2, C3 and C5": "3 C at 1.41 to 1.45 Å", "C4": "1 O at 1.30 Å and 2 C at 1.42 and 1.43 Å", "C9": "1 H at 1.09 Å, 1 N at 1.29 Å and 1 C at 1.42 Å (N–C–C 126°)", "C10": "1 N at 1.18 Å and 1 S at 1.61 Å (N–C–S 178°)", "C13 and C14": "2 H at 1.09 to 1.10 Å (108 to 109° apart), 1 N at 1.45 to 1.47 Å and 1 C at 1.52 Å (N–C–C 107 to 108°)", "O": "1 C at 1.30 Å and 1 Cu at 1.92 Å (C–O–Cu 127°)", "S": "1 C at 1.61 Å"}, "shortest_distances_of_other_pairs_Å": {"Cu–C": 2.81, "Cu–Cu": 3.13}, "lowest_mixture_of_other_formulas": [{"formula": "C", "share_of_atoms": 0.414}, {"formula": "NH3·H2O", "space_group": "Pbca", "share_of_atoms": 0.212, "formation_energy_eV_per_atom": -0.675}, {"formula": "NH3", "space_group": "P2_13", "share_of_atoms": 0.162, "formation_energy_eV_per_atom": -0.365, "structure_is_from": "the Materials Project"}, {"formula": "(NH4)2S", "space_group": "Fm-3m", "share_of_atoms": 0.111, "formation_energy_eV_per_atom": -0.377, "structure_is_from": "OQMD"}, {"formula": "CH4", "space_group": "I-43m", "share_of_atoms": 0.051, "formation_energy_eV_per_atom": -0.258, "structure_is_from": "the Materials Project"}, {"formula": "Cu3S2", "space_group": "P-42_1m", "share_of_atoms": 0.051, "formation_energy_eV_per_atom": -0.267, "structure_is_by_analogy": true}], "energy_above_that_mixture_meV_per_atom": 199}, "structure": {"cell": {"a": 7.666, "b": 8.191, "c": 10.42, "alpha": 92.48, "beta": 97.89, "gamma": 90.14}, "sites": [["N", "2i", 0.1127, 0.1746, 0.0093], ["N", "2i", 0.2205, 0.972, 0.2807], ["N", "2i", 0.2609, 0.8212, 0.0551], ["H", "2i", 0.0092, 0.529, 0.8288], ["H", "2i", 0.251, 0.5065, 0.3382], ["H", "2i", 0.2634, 0.6965, 0.0561], ["H", "2i", 0.2469, 0.854, 0.9606], ["H", "2i", 0.2881, 0.3901, 0.7948], ["H", "2i", 0.3067, 0.2191, 0.6021], ["H", "2i", 0.3123, 0.0893, 0.4518], ["H", "2i", 0.3873, 0.8012, 0.7385], ["H", "2i", 0.3941, 0.6266, 0.5415], ["H", "2i", 0.3879, 0.7728, 0.3067], ["H", "2i", 0.4365, 1.0167, 0.1012], ["H", "2i", 0.4964, 0.9663, 0.3346], ["H", "2i", 0.4608, 0.1762, 0.8825], ["Cu", "2i", 0.0527, 0.9177, 0.1324], ["C", "2i", 0.0155, 0.4516, 0.7425], ["C", "2i", 0.0354, 0.25, 0.5159], ["C", "2i", 0.0386, 0.1475, 0.3997], ["C", "2i", 0.1169, 0.8731, 0.6913], ["C", "2i", 0.1232, 0.6693, 0.4629], ["C", "2i", 0.1292, 0.5687, 0.3506], ["C", "2i", 0.1725, 0.3732, 0.7225], ["C", "2i", 0.1822, 0.2762, 0.6124], ["C", "2i", 0.1975, 0.0681, 0.3787], ["C", "2i", 0.2233, 0.271, 0.0504], ["C", "2i", 0.2724, 0.7894, 0.6654], ["C", "2i", 0.2747, 0.6916, 0.5568], ["C", "2i", 0.3913, 0.8979, 0.2732], ["C", "2i", 0.4209, 0.8925, 0.132], ["O", "2i", 0.1306, 0.9618, 0.7985], ["S", "2i", 0.38, 0.3969, 0.1064]], "relaxed_in": "r²SCAN+rVV10", "before_relaxation": {"source": "a measured one from the Crystallography Open Database", "space_group": "P-1", "cell": {"a": 7.756, "b": 8.184, "c": 10.711, "alpha": 93.39, "beta": 97.36, "gamma": 90.01}, "sites": [["N", "2i", 0.1183, 0.1822, 0.0054], ["N", "2i", 0.2167, 0.9701, 0.2752], ["N", "2i", 0.2533, 0.8169, 0.056], ["H", "2i", 0.0065, 0.5117, 0.8099], ["H", "2i", 0.2315, 0.5149, 0.3412], ["H", "2i", 0.257, 0.72, 0.06], ["H", "2i", 0.262, 0.841, 0.986], ["H", "2i", 0.2654, 0.3744, 0.779], ["H", "2i", 0.2822, 0.2135, 0.5949], ["H", "2i", 0.2913, 0.0836, 0.4363], ["H", "2i", 0.3703, 0.7973, 0.7264], ["H", "2i", 0.3736, 0.6337, 0.5441], ["H", "2i", 0.3899, 0.7828, 0.2985], ["H", "2i", 0.4367, 0.9981, 0.1018], ["H", "2i", 0.4805, 0.9607, 0.3185], ["H", "2i", 0.4844, 0.1828, 0.8856], ["Cu", "2i", 0.0494, 0.9142, 0.1321], ["C", "2i", 0.0127, 0.445, 0.735], ["C", "2i", 0.0322, 0.245, 0.5115], ["C", "2i", 0.0367, 0.145, 0.3946], ["C", "2i", 0.1131, 0.8706, 0.6929], ["C", "2i", 0.1229, 0.6717, 0.4671], ["C", "2i", 0.1277, 0.5714, 0.3542], ["C", "2i", 0.1669, 0.3635, 0.7164], ["C", "2i", 0.176, 0.2668, 0.6066], ["C", "2i", 0.1941, 0.0656, 0.3734], ["C", "2i", 0.2265, 0.2729, 0.0508], ["C", "2i", 0.268, 0.7863, 0.6673], ["C", "2i", 0.27, 0.6898, 0.5583], ["C", "2i", 0.3877, 0.8943, 0.2671], ["C", "2i", 0.4148, 0.887, 0.1285], ["O", "2i", 0.1274, 0.9575, 0.8017], ["S", "2i", 0.3816, 0.3965, 0.1134]]}}, "measured": ["Measured at 100 K: a = 7.756 Å, b = 8.184 Å, c = 10.711 Å, α = 93.39°, β = 97.36° and γ = 90.01° (Jana et al., Inorganic chemistry, 2014; COD 4340703). The relaxed volume is 3.8% smaller. In the measured cell, the relaxed fractional coordinates put every atom but H within 0.11 Å of its measured place, and every H within 0.31 Å. A measured place of H is often rough, above all where it was found with X-rays, which hardly see H and put it too near the atom that it is bonded to."], "notes_on_the_results": {"notes": ["Another state ties with parallel spins, which are shown by convention.", "The lowest orders that were compared lie within 1 meV per magnetic atom of each other, so in this method the crystal would order only below about 10 K, if at all, unless other pairs of spins couple more strongly.", "Through its 4 N and 1 O, Cu shares an edge with 1 Cu. That count leaves out C and S.", "The strongest bonds, judged by their lengths, form separate CuC₁₄ON₃H₁₃S groups, and the shortest contact between those is H–O at 2.04 Å. Between atoms other than H it is N–Cu at 2.58 Å.", "Started from a learned potential's guess instead, DFT ends with 58 of the 66 atoms over 0.15 Å from the places that are given, by up to 0.71 Å for H, in a cell that is strained by up to 13%. That is 29 meV lower for all 66 atoms together.", "The magnetic order is undecided, since the lowest states are too close to rank with confidence.", "The gap depends on the order: in r²SCAN+rVV10 and on the same k-points, another state, with opposed spins and no net moment, has a gap that is 0.07 eV wider.", "The band gap is indirect, from a point near k = (0.22, 0.07, −0.51) to the zone-boundary point k = (0.5, 0.5, −0.5). Both edges of the gap belong to the minority spin. The least direct gap within one spin lies at a point near k = (0.38, 0.04, −0.57). Here k is in the reciprocal axes of the conventional cell."]}, "run_times": {"relaxation_and_ground_state": ["The learned potential PET-MAD, first guess at the structure, which DFT may not use (66 atoms): 77 s on 4 vCPUs (AMD EPYC).", "r²SCAN+rVV10 single point, 46 runs: from 7 s (66 atoms, 12 k-points, light settings) to 46 s (132 atoms, 6 k-points, spin-polarised, light settings) on 16 vCPUs, summing to 17 min.", "r²SCAN+rVV10 relaxation, 10 runs (spin-polarised): from 48 s to 2.6 min (both of those: 132 atoms, 36 k-points, 2 steps) on 16 vCPUs, summing to 17 min.", "r²SCAN+rVV10 single point with band energies, 3 runs (66 atoms, 72 k-points, spin-polarised): from 84 s (bands at 47 k-points) to 2.6 min (bands at 97 k-points) on 16 vCPUs (Intel Xeon), summing to 5.8 min.", "Together these used 11 vCPU-hours."]}}